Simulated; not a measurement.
{"formula": "Ca6PS4", "space_group": "Cmcm", "property": "magnetic moments under pressure", "method": {"name": "r²SCAN, from cells of slightly less and more volume with the shape and atoms relaxed, at 0 K", "program": "dft", "known_error": "In our tests of r²SCAN on three strongly magnetic metals, the net moment's fall with pressure was within 12% of the measured one in two of them, but three times too small in YFe₂, and in 29 crystals whose d ln m/d ln V was 1 or more, another meta-GGA found no magnetic order in half, and typically differed by a factor of two in the rest."}, "notes": ["The remaining notes are on the crystal's structure and ground state.", "r²SCAN can give a metal moments that are too large, or that the real one lacks, and can choose the wrong order."], "caution": "The crystal's structure or ground state is in some doubt; see the notes after the results.", "values": {"log_moment_slope_with_log_volume": 0.1, "hydrostatic_bulk_modulus_GPa": 52.4}, "structure": {"cell": {"a": 4.035, "b": 13.181, "c": 20.225}, "sites": [["Ca", "4a", 0, 0, 0], ["Ca", "4c", 0, 0.1817, 0.25], ["Ca", "8f", 0, 0.2735, 0.5859], ["Ca", "8f", 0, 0.4532, 0.1687], ["P", "4c", 0, 0.8396, 0.25], ["S", "8f", 0, 0.0924, 0.1243], ["S", "8f", 0, 0.3621, 0.0437]], "relaxed_in": "r²SCAN", "starting_structure": "a calculated one from the Alexandria database"}, "ground_state": {"method": "r²SCAN", "program": "dft", "energy_above_hull_meV_per_atom": 53, "magnetic_order": "ferromagnetic", "kind_of_order_is_decided_in_this_method": false}, "notes_on_the_results": {"notes": ["With 2% less and more volume (steps of 0.02 in ln V), and the shape and atoms relaxed, in the same magnetic order, the pressure changes by +1.09 and −1.00 GPa, which is a bulk modulus of 52.4 GPa. Each 1% of volume changes a by 0.28%, b by 0.33% and c by 0.39%.", "The integral of the spin density's size, which is 0.09 μB per atom, changes by −0.15% when squeezed and by +0.23% when stretched, so d ln m/d ln V is 0.10. The net moment changes by −0.002 and +0.003 μB per formula unit.", "The remaining notes are on the crystal's structure and ground state.", "The magnetic order is undecided, since a rougher run with opposed spins, which are slight within the atomic spheres, ended near or below parallel spins and wasn't followed up.", "The ground state's bands, in r²SCAN, touch or overlap only slightly, and that functional can close a real gap."]}, "run_times": {"this_property": ["r²SCAN relaxation in a fixed cell, 6 runs (22 atoms, 160 k-points, spin-polarised): from 55 s (1 step) to 2.0 min (4 steps) on 16 vCPUs (Intel Xeon), summing to 8.8 min."]}}